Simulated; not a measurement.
{"material": "amorphous Y₀.₇Ga₀.₃O₁.₅ on Ge", "family": "amorphous insulators on silicon, germanium and other cubic channels", "design": {"channel": "Ge", "host": "Y", "guest": "Ga", "share": 0.3, "nitrogen": 0}, "what": "one periodic stack of amorphous Y₀.₇Ga₀.₃O₁.₅ and Ge(001), with two interfaces", "formula": "Ga15Y35Ge88O91", "method": "A stack is periodic, with two abrupt interfaces on Ge(001), and has no native oxide, interlayer, hydrogen or fixed charge. The insulator has just enough extra anions to take the electrons of the faces' cut bonds. The insulator was melted and quenched between the faces by the learned potential PET-MAD, with every mass set to 25 u, under restraints that keep the channel whole, its back bonds free of anions, the anions apart and the film unpolarised. Then r²SCAN relaxed it for up to about eight steps at one k-point, with the channel's inner planes held, and lined up the two sides by the potentials at their atoms. The insulator's edges are medians over 6 cells of the glass alone, which PET-MAD quenched and r²SCAN relaxed. They are from PBE0 with 1/ε∞ of exact exchange, in one snapshot of PET-MAD's zero-point and 300 K vibrations. The channel's edges are HSE06's at r²SCAN's lattice, with the valence edge raised as spin–orbit coupling raises r²SCAN's. The code is our DFT code, but for the channel's lattice and spin–orbit shift and the glass's ε∞, which are VASP's.", "check_against_measurements": {"summary": "This method failed its check, against internal photoemission from one group on 12 channels and photoemission from seven groups on silicon. Between channels, a change in the insulator's conduction edge over the channel's valence edge was 0.68 eV off (root mean square), where 0.5 was allowed and predicting no change gives 0.70. A change of insulator was 0.69 eV off for electrons, against 0.64, and 0.87 for holes, against 0.92. Without silica, both were about twice as far off as predicting no change. Against internal photoemission, the conduction edges of insulators other than silica lay 0.5 eV too low on silicon, on average, and 0.5 eV too high on germanium. Barriers for holes were 0.7 eV too high on average, and Al₂O₃'s and HfO₂'s on silicon 0.9 to 2.3 eV too high. Nine of the alloy channels weren't compared, SiGe among them. The channel's gap, which the barrier for electrons subtracts, is unchecked, as are the density, the permittivity and the bonds.", "properties": {}}, "caveats": ["The potential feels no long-range field, and it sets where the ions near the interface end up, and so the interface's dipole. Melting eight pairs again in r²SCAN moved their mean barriers by up to 0.7 eV, and the standard errors leave that out.", "A stack has a gap if r²SCAN gives it over 0.3 eV at its one k-point. The others are averaged in, and the mean is unsound if they are the majority.", "By our own rule, a cell is partly crystallised if its cations' strongest Bragg peak is over half a perfect crystal's. Glassy ones have 0.15 to 0.4 of it, and some lie between.", "The hybrid's gaps of these glasses can miss those of real films by about 2 eV either way. Silica's is 9.9 eV against a measured 8.9 (Afanas'ev and Stesmans, 2000)."], "this_stack": {"electron_barrier_ev": 2.105, "hole_barrier_ev": 2.808, "r2scan_gap_at_one_k_point_ev": 0.923}, "mean_of_all_stacks": {"electron_barrier_ev": 1.991, "hole_barrier_ev": 2.923, "percent_with_a_gap": 100.0}, "partly_crystallised": false, "strongest_bragg_peak_of_the_cations": 0.25, "mean_atom_of_the_channel_faces": {"bonds_to_insulator_anions": 2.062, "bonds_to_insulator_cations": 0.0, "bonds_along_the_face": 0.0, "share_with_under_four_bonds": 0.0}, "largest_force_left_ev_angstrom": 0.54, "quench_ps": 13.8, "structure_from_learned_potential": {"lattice_angstrom": [[11.361, 0.0, 0.0], [0.0, 11.361, 0.0], [0.0, 0.0, 32.628]], "sites_fractional": [["Ge", 0.0171, 0.9864, 0.433], ["Ge", 0.2838, 0.2831, 0.4368], ["Ge", 0.0074, 0.4868, 0.4373], ["Ge", 0.2896, 0.7468, 0.433], ["Ge", 0.4961, 0.9787, 0.4409], ["Ge", 0.7872, 0.2764, 0.4396], ["Ge", 0.5093, 0.4822, 0.4319], ["Ge", 0.7923, 0.8083, 0.4385], ["Ge", 0.1362, 0.3764, 0.3909], ["Ge", 0.3853, 0.124, 0.3972], ["Ge", 0.1386, 0.8588, 0.3912], ["Ge", 0.4008, 0.6216, 0.3882], ["Ge", 0.6396, 0.3635, 0.3912], ["Ge", 0.8917, 0.1299, 0.3952], ["Ge", 0.639, 0.8895, 0.3924], ["Ge", 0.883, 0.6337, 0.3982], ["Ge", 0.0068, 0.2534, 0.3487], ["Ge", 0.2538, 0.0029, 0.3509], ["Ge", 0.0019, 0.7474, 0.349], ["Ge", 0.2567, 0.5065, 0.3481], ["Ge", 0.5032, 0.2464, 0.3495], ["Ge", 0.7592, 0.0137, 0.349], ["Ge", 0.5143, 0.7593, 0.3479], ["Ge", 0.7554, 0.5065, 0.351], ["Ge", 0.125, 0.125, 0.3047], ["Ge", 0.375, 0.375, 0.3047], ["Ge", 0.125, 0.625, 0.3047], ["Ge", 0.375, 0.875, 0.3047], ["Ge", 0.625, 0.125, 0.3047], ["Ge", 0.875, 0.375, 0.3047], ["Ge", 0.625, 0.625, 0.3047], ["Ge", 0.875, 0.875, 0.3047], ["Ge", 0.0, 0.0, 0.2611], ["Ge", 0.25, 0.25, 0.2611], ["Ge", 0.0, 0.5, 0.2611], ["Ge", 0.25, 0.75, 0.2611], ["Ge", 0.5, 0.0, 0.2611], ["Ge", 0.75, 0.25, 0.2611], ["Ge", 0.5, 0.5, 0.2611], ["Ge", 0.75, 0.75, 0.2611], ["Ge", 0.125, 0.375, 0.2176], ["Ge", 0.375, 0.125, 0.2176], ["Ge", 0.125, 0.875, 0.2176], ["Ge", 0.375, 0.625, 0.2176], ["Ge", 0.625, 0.375, 0.2176], ["Ge", 0.875, 0.125, 0.2176], ["Ge", 0.625, 0.875, 0.2176], ["Ge", 0.875, 0.625, 0.2176], ["Ge", 0.0, 0.25, 0.1741], ["Ge", 0.25, 0.0, 0.1741], ["Ge", 0.0, 0.75, 0.1741], ["Ge", 0.25, 0.5, 0.1741], ["Ge", 0.5, 0.25, 0.1741], ["Ge", 0.75, 0.0, 0.1741], ["Ge", 0.5, 0.75, 0.1741], ["Ge", 0.75, 0.5, 0.1741], ["Ge", 0.125, 0.125, 0.1306], ["Ge", 0.375, 0.375, 0.1306], ["Ge", 0.125, 0.625, 0.1306], ["Ge", 0.375, 0.875, 0.1306], ["Ge", 0.625, 0.125, 0.1306], ["Ge", 0.875, 0.375, 0.1306], ["Ge", 0.625, 0.625, 0.1306], ["Ge", 0.875, 0.875, 0.1306], ["Ge", 0.9996, 0.0004, 0.0835], ["Ge", 0.248, 0.2523, 0.0863], ["Ge", 0.9988, 0.5033, 0.0886], ["Ge", 0.2453, 0.7544, 0.0854], ["Ge", 0.5043, 0.9965, 0.0868], ["Ge", 0.7516, 0.2467, 0.087], ["Ge", 0.5015, 0.4975, 0.0861], ["Ge", 0.7486, 0.7533, 0.0849], ["Ge", 0.1183, 0.3799, 0.0451], ["Ge", 0.3818, 0.1309, 0.0449], ["Ge", 0.1292, 0.8838, 0.0361], ["Ge", 0.3689, 0.6203, 0.0453], ["Ge", 0.6334, 0.3748, 0.0432], ["Ge", 0.8672, 0.1217, 0.0403], ["Ge", 0.6307, 0.8806, 0.039], ["Ge", 0.8841, 0.6297, 0.0435], ["Ge", 0.9738, 0.279, 0.0025], ["Ge", 0.2944, 0.9897, 0.9968], ["Ge", 0.0246, 0.7276, 0.9947], ["Ge", 0.2292, 0.5153, 0.0007], ["Ge", 0.5191, 0.2403, 0.9992], ["Ge", 0.7305, 0.0313, 0.9861], ["Ge", 0.4793, 0.7537, 0.0018], ["Ge", 0.773, 0.4909, 0.0016], ["O", 0.3781, 0.8645, 0.9788], ["O", 0.5438, 0.0074, 0.5818], ["Ga", 0.4121, 0.6361, 0.6553], ["O", 0.4434, 0.9402, 0.6913], ["O", 0.3949, 0.818, 0.8849], ["O", 0.0009, 0.953, 0.6483], ["O", 0.4756, 0.7364, 0.6171], ["O", 0.652, 0.6408, 0.5566], ["Ga", 0.7364, 0.3449, 0.8503], ["O", 0.9122, 0.8981, 0.4636], ["O", 0.3752, 0.8757, 0.4512], ["Y", 0.6679, 0.5658, 0.6797], ["O", 0.9399, 0.8625, 0.726], ["Y", 0.8217, 0.6364, 0.5984], ["O", 0.8796, 0.7422, 0.5317], ["Ga", 0.1101, 0.373, 0.6066], ["Y", 0.5804, 0.8747, 0.7381], ["O", 0.2032, 0.2385, 0.6046], ["Ga", 0.7519, 0.506, 0.7742], ["O", 0.6448, 0.7573, 0.6929], ["O", 0.1388, 0.6077, 0.7241], ["O", 0.6819, 0.9884, 0.687], ["O", 0.7629, 0.4576, 0.7206], ["Y", 0.4363, 0.4681, 0.7489], ["O", 0.1955, 0.9204, 0.72], ["O", 0.5043, 0.5058, 0.6458], ["Y", 0.2399, 0.2582, 0.936], ["Y", 0.3721, 0.1355, 0.5884], ["Y", 0.2805, 0.7349, 0.7508], ["O", 0.011, 0.3633, 0.7381], ["Y", 0.9142, 0.2295, 0.7685], ["O", 0.9475, 0.7326, 0.8602], ["Y", 0.2814, 0.4724, 0.5139], ["Y", 0.511, 0.6903, 0.8233], ["O", 0.3803, 0.4057, 0.4532], ["O", 0.6999, 0.7725, 0.4794], ["O", 0.9472, 0.7461, 0.9471], ["Y", 0.7474, 0.5943, 0.5023], ["O", 0.9612, 0.2936, 0.6015], ["Ga", 0.041, 0.9704, 0.7018], ["Y", 0.0509, 0.6304, 0.541], ["O", 0.1329, 0.1295, 0.8912], ["O", 0.781, 0.9941, 0.536], ["O", 0.7488, 0.2385, 0.4897], ["O", 0.875, 0.6121, 0.7709], ["O", 0.7079, 0.9033, 0.957], ["O", 0.0792, 0.4525, 0.6548], ["O", 0.4734, 0.2456, 0.6348], ["O", 0.8449, 0.6484, 0.6676], ["Y", 0.1154, 0.9994, 0.7856], ["O", 0.3554, 0.6001, 0.7951], ["O", 0.0875, 0.5253, 0.4805], ["O", 0.8985, 0.9721, 0.8953], ["O", 0.4136, 0.636, 0.7121], ["O", 0.2023, 0.7474, 0.5576], ["O", 0.7112, 0.5579, 0.9583], ["O", 0.4248, 0.5129, 0.5567], ["Y", 0.5753, 0.8487, 0.9127], ["O", 0.7902, 0.1405, 0.9502], ["O", 0.4899, 0.681, 0.9532], ["O", 0.2476, 0.992, 0.6297], ["O", 0.2776, 0.4515, 0.9545], ["Ga", 0.1987, 0.1928, 0.8428], ["Y", 0.8956, 0.7949, 0.7863], ["O", 0.2786, 0.3018, 0.8735], ["O", 0.5877, 0.3231, 0.8724], ["O", 0.2669, 0.0503, 0.5382], ["O", 0.0398, 0.9363, 0.5632], ["Y", 0.5517, 0.3858, 0.5937], ["O", 0.2283, 0.2758, 0.4879], ["O", 0.7605, 0.4721, 0.8835], ["O", 0.8019, 0.3712, 0.8012], ["O", 0.0467, 0.108, 0.7316], ["Y", 0.1818, 0.2835, 0.7395], ["Y", 0.5629, 0.9013, 0.6382], ["Y", 0.6659, 0.1754, 0.7072], ["Y", 0.5693, 0.4769, 0.9144], ["O", 0.484, 0.249, 0.5512], ["O", 0.1843, 0.5981, 0.8692], ["Y", 0.3038, 0.8604, 0.5197], ["Y", 0.6503, 0.8527, 0.5428], ["O", 0.0933, 0.2075, 0.8014], ["Y", 0.0645, 0.0988, 0.5993], ["O", 0.7116, 0.8586, 0.7913], ["O", 0.7969, 0.1967, 0.8651], ["O", 0.2942, 0.0683, 0.9491], ["O", 0.4958, 0.3032, 0.9496], ["Ga", 0.4873, 0.6573, 0.5665], ["O", 0.3046, 0.3613, 0.7836], ["O", 0.2637, 0.0479, 0.8275], ["O", 0.8771, 0.5079, 0.5434], ["O", 0.005, 0.6828, 0.6026], ["O", 0.5939, 0.5243, 0.4729], ["O", 0.6539, 0.7088, 0.8789], ["O", 0.8887, 0.3929, 0.4589], ["Y", 0.3105, 0.6698, 0.9172], ["O", 0.127, 0.7966, 0.7989], ["O", 0.0546, 0.2368, 0.9585], ["O", 0.5991, 0.5515, 0.7853], ["Ga", 0.9824, 0.8454, 0.9028], ["Y", 0.1402, 0.8067, 0.6155], ["O", 0.2983, 0.4081, 0.6976], ["Ga", 0.8118, 0.318, 0.625], ["O", 0.881, 0.3911, 0.9808], ["Ga", 0.4005, 0.2823, 0.6821], ["O", 0.1456, 0.462, 0.5606], ["O", 0.9372, 0.9874, 0.8072], ["Y", 0.8134, 0.6368, 0.9029], ["O", 0.7315, 0.8217, 0.6093], ["Ga", 0.299, 0.0066, 0.6841], ["Y", 0.6346, 0.1377, 0.5359], ["O", 0.7319, 0.2724, 0.5754], ["Y", 0.6289, 0.1676, 0.9099], ["O", 0.2666, 0.6853, 0.4814], ["Ga", 0.2006, 0.5334, 0.6788], ["O", 0.5836, 0.1041, 0.9794], ["O", 0.5513, 0.0125, 0.4889], ["O", 0.4432, 0.816, 0.7795], ["O", 0.0274, 0.178, 0.5351], ["O", 0.1288, 0.0393, 0.4646], ["Y", 0.8927, 0.3154, 0.5348], ["O", 0.1448, 0.8309, 0.8942], ["O", 0.4308, 0.5587, 0.8784], ["Y", 0.2753, 0.9703, 0.8873], ["O", 0.7404, 0.1335, 0.7678], ["Y", 0.942, 0.1466, 0.9073], ["Y", 0.8203, 0.8439, 0.6708], ["Y", 0.2972, 0.4683, 0.8391], ["Ga", 0.1602, 0.1362, 0.5086], ["O", 0.1523, 0.6416, 0.9768], ["O", 0.8022, 0.2361, 0.6714], ["Y", 0.7536, 0.0239, 0.8245], ["O", 0.606, 0.0101, 0.876], ["O", 0.4681, 0.7883, 0.535], ["O", 0.2533, 0.6545, 0.646], ["O", 0.5203, 0.3078, 0.7196], ["Y", 0.9554, 0.531, 0.7115], ["Ga", 0.1108, 0.7229, 0.8476], ["O", 0.7353, 0.4642, 0.6239], ["O", 0.2978, 0.1634, 0.7008], ["Ga", 0.9117, 0.9027, 0.5331]]}, "structure_after_r2scan": {"lattice_angstrom": [[11.361, 0.0, 0.0], [0.0, 11.361, 0.0], [0.0, 0.0, 32.628]], "sites_fractional": [["Ge", 0.9993, 0.9769, 0.4316], ["Ge", 0.2669, 0.2828, 0.4353], ["Ge", 0.9894, 0.4813, 0.4365], ["Ge", 0.2575, 0.7652, 0.4298], ["Ge", 0.48, 0.9791, 0.4375], ["Ge", 0.7679, 0.2725, 0.4383], ["Ge", 0.4905, 0.4784, 0.4354], ["Ge", 0.7695, 0.7961, 0.4313], ["Ge", 0.1239, 0.379, 0.3901], ["Ge", 0.3758, 0.129, 0.3962], ["Ge", 0.1246, 0.8706, 0.385], ["Ge", 0.382, 0.6247, 0.3938], ["Ge", 0.6239, 0.3674, 0.3916], ["Ge", 0.8822, 0.1301, 0.396], ["Ge", 0.6223, 0.8876, 0.3888], ["Ge", 0.8728, 0.6273, 0.3964], ["Ge", 0.0013, 0.2493, 0.3481], ["Ge", 0.2525, 0.0058, 0.3483], ["Ge", 0.9948, 0.743, 0.3472], ["Ge", 0.2533, 0.5051, 0.3485], ["Ge", 0.4989, 0.2453, 0.3483], ["Ge", 0.7545, 0.0106, 0.3485], ["Ge", 0.5022, 0.7499, 0.3482], ["Ge", 0.7491, 0.5018, 0.35], ["Ge", 0.125, 0.125, 0.3047], ["Ge", 0.375, 0.375, 0.3047], ["Ge", 0.125, 0.625, 0.3047], ["Ge", 0.375, 0.875, 0.3047], ["Ge", 0.625, 0.125, 0.3047], ["Ge", 0.875, 0.375, 0.3047], ["Ge", 0.625, 0.625, 0.3047], ["Ge", 0.875, 0.875, 0.3047], ["Ge", 0.0, 0.0, 0.2611], ["Ge", 0.25, 0.25, 0.2611], ["Ge", 0.0, 0.5, 0.2611], ["Ge", 0.25, 0.75, 0.2611], ["Ge", 0.5, 0.0, 0.2611], ["Ge", 0.75, 0.25, 0.2611], ["Ge", 0.5, 0.5, 0.2611], ["Ge", 0.75, 0.75, 0.2611], ["Ge", 0.125, 0.375, 0.2176], ["Ge", 0.375, 0.125, 0.2176], ["Ge", 0.125, 0.875, 0.2176], ["Ge", 0.375, 0.625, 0.2176], ["Ge", 0.625, 0.375, 0.2176], ["Ge", 0.875, 0.125, 0.2176], ["Ge", 0.625, 0.875, 0.2176], ["Ge", 0.875, 0.625, 0.2176], ["Ge", 0.0, 0.25, 0.1741], ["Ge", 0.25, 0.0, 0.1741], ["Ge", 0.0, 0.75, 0.1741], ["Ge", 0.25, 0.5, 0.1741], ["Ge", 0.5, 0.25, 0.1741], ["Ge", 0.75, 0.0, 0.1741], ["Ge", 0.5, 0.75, 0.1741], ["Ge", 0.75, 0.5, 0.1741], ["Ge", 0.125, 0.125, 0.1306], ["Ge", 0.375, 0.375, 0.1306], ["Ge", 0.125, 0.625, 0.1306], ["Ge", 0.375, 0.875, 0.1306], ["Ge", 0.625, 0.125, 0.1306], ["Ge", 0.875, 0.375, 0.1306], ["Ge", 0.625, 0.625, 0.1306], ["Ge", 0.875, 0.875, 0.1306], ["Ge", 0.9987, 0.0021, 0.0831], ["Ge", 0.246, 0.2522, 0.0866], ["Ge", 0.9993, 0.5014, 0.0891], ["Ge", 0.2448, 0.7542, 0.0855], ["Ge", 0.5051, 0.9946, 0.0861], ["Ge", 0.7529, 0.2443, 0.0867], ["Ge", 0.5005, 0.4972, 0.0867], ["Ge", 0.7464, 0.7552, 0.0854], ["Ge", 0.116, 0.3777, 0.0441], ["Ge", 0.3764, 0.1269, 0.0454], ["Ge", 0.126, 0.8808, 0.0359], ["Ge", 0.3679, 0.6193, 0.0452], ["Ge", 0.6278, 0.3694, 0.044], ["Ge", 0.8647, 0.1192, 0.0374], ["Ge", 0.6313, 0.8796, 0.0364], ["Ge", 0.8768, 0.6242, 0.0457], ["Ge", 0.9661, 0.2834, 0.0013], ["Ge", 0.2899, 0.9884, 0.9964], ["Ge", 0.0189, 0.7188, 0.9987], ["Ge", 0.2293, 0.5135, 0.0005], ["Ge", 0.5136, 0.2318, 0.0006], ["Ge", 0.7267, 0.0265, 0.9817], ["Ge", 0.4755, 0.7514, 0.0004], ["Ge", 0.762, 0.4898, 0.0033], ["O", 0.3818, 0.8699, 0.9779], ["O", 0.5132, 0.02, 0.5795], ["Ga", 0.3961, 0.6517, 0.6568], ["O", 0.4212, 0.9441, 0.6863], ["O", 0.3741, 0.8206, 0.8826], ["O", 0.9759, 0.9638, 0.6523], ["O", 0.4591, 0.7455, 0.6161], ["O", 0.6293, 0.6619, 0.5543], ["Ga", 0.7166, 0.3615, 0.854], ["O", 0.8846, 0.8859, 0.452], ["O", 0.3573, 0.8825, 0.4489], ["Y", 0.6558, 0.571, 0.6787], ["O", 0.9192, 0.8799, 0.7322], ["Y", 0.8093, 0.6475, 0.5968], ["O", 0.8584, 0.7467, 0.5328], ["Ga", 0.0852, 0.3835, 0.6066], ["Y", 0.5436, 0.8646, 0.7339], ["O", 0.1832, 0.2509, 0.6021], ["Ga", 0.7279, 0.5216, 0.7752], ["O", 0.6232, 0.7614, 0.6867], ["O", 0.1191, 0.62, 0.7229], ["O", 0.6587, 0.992, 0.6878], ["O", 0.7466, 0.4668, 0.7223], ["Y", 0.4142, 0.4822, 0.7481], ["O", 0.1733, 0.9301, 0.7217], ["O", 0.4843, 0.5152, 0.65], ["Y", 0.2296, 0.2596, 0.9352], ["Y", 0.3448, 0.134, 0.592], ["Y", 0.2505, 0.7458, 0.7533], ["O", 0.9937, 0.378, 0.7407], ["Y", 0.8915, 0.2545, 0.7733], ["O", 0.9226, 0.7466, 0.8664], ["Y", 0.2925, 0.3993, 0.5282], ["Y", 0.4821, 0.7022, 0.8251], ["O", 0.3652, 0.3954, 0.4575], ["O", 0.6781, 0.7661, 0.4736], ["O", 0.9361, 0.7292, 0.952], ["Y", 0.7292, 0.5977, 0.5032], ["O", 0.9381, 0.3021, 0.6002], ["Ga", 0.0198, 0.983, 0.7049], ["Y", 0.049, 0.6333, 0.5367], ["O", 0.1248, 0.1375, 0.8908], ["O", 0.7461, 0.9988, 0.537], ["O", 0.7257, 0.2358, 0.4884], ["O", 0.8509, 0.6285, 0.7719], ["O", 0.7012, 0.9034, 0.9496], ["O", 0.0574, 0.459, 0.6554], ["O", 0.4509, 0.2505, 0.6357], ["O", 0.8319, 0.6578, 0.6679], ["Y", 0.0755, 0.0088, 0.7897], ["O", 0.3291, 0.6074, 0.795], ["O", 0.0611, 0.5149, 0.481], ["O", 0.9377, 0.9813, 0.9231], ["O", 0.3935, 0.6601, 0.7136], ["O", 0.185, 0.7595, 0.5587], ["O", 0.6892, 0.5607, 0.9627], ["O", 0.4129, 0.5159, 0.5609], ["Y", 0.5474, 0.8644, 0.9121], ["O", 0.7758, 0.1458, 0.9481], ["O", 0.4737, 0.6806, 0.9512], ["O", 0.2182, 0.0054, 0.631], ["O", 0.276, 0.4571, 0.9528], ["Ga", 0.1873, 0.1997, 0.842], ["Y", 0.8619, 0.8087, 0.7908], ["O", 0.2712, 0.3053, 0.873], ["O", 0.5677, 0.3336, 0.875], ["O", 0.2336, 0.0549, 0.5424], ["O", 0.0054, 0.94, 0.5712], ["Y", 0.5296, 0.3951, 0.5979], ["O", 0.2065, 0.2535, 0.4845], ["O", 0.7309, 0.492, 0.8865], ["O", 0.7812, 0.3934, 0.805], ["O", 0.0223, 0.1199, 0.7358], ["Y", 0.1601, 0.2887, 0.7407], ["Y", 0.555, 0.9087, 0.6345], ["Y", 0.642, 0.1817, 0.7066], ["Y", 0.5408, 0.4821, 0.9184], ["O", 0.4337, 0.2691, 0.5504], ["O", 0.1584, 0.5973, 0.8687], ["Y", 0.2664, 0.8724, 0.5168], ["Y", 0.6107, 0.8593, 0.5292], ["O", 0.0692, 0.2198, 0.8051], ["Y", 0.0452, 0.1054, 0.6012], ["O", 0.6802, 0.8765, 0.7869], ["O", 0.7771, 0.2078, 0.8646], ["O", 0.2816, 0.0659, 0.9485], ["O", 0.4817, 0.3003, 0.9525], ["Ga", 0.464, 0.6668, 0.5657], ["O", 0.2859, 0.3669, 0.7832], ["O", 0.2364, 0.0495, 0.8259], ["O", 0.8571, 0.5103, 0.5427], ["O", 0.9933, 0.6794, 0.5998], ["O", 0.5801, 0.5096, 0.4764], ["O", 0.6296, 0.7308, 0.8773], ["O", 0.8718, 0.3846, 0.4571], ["Y", 0.2884, 0.6722, 0.9165], ["O", 0.0948, 0.8059, 0.8021], ["O", 0.0425, 0.2493, 0.9554], ["O", 0.5745, 0.5687, 0.7836], ["Ga", 0.9772, 0.8386, 0.9122], ["Y", 0.1181, 0.8094, 0.6159], ["O", 0.2766, 0.417, 0.6981], ["Ga", 0.7882, 0.3275, 0.622], ["O", 0.8699, 0.3941, 0.9808], ["Ga", 0.3789, 0.2902, 0.6833], ["O", 0.1349, 0.464, 0.5604], ["O", 0.8999, 0.9974, 0.8176], ["Y", 0.7795, 0.6566, 0.9081], ["O", 0.736, 0.8411, 0.6081], ["Ga", 0.2763, 0.0124, 0.685], ["Y", 0.6067, 0.1458, 0.5357], ["O", 0.702, 0.2811, 0.5734], ["Y", 0.6135, 0.177, 0.9106], ["O", 0.189, 0.7342, 0.4759], ["Ga", 0.18, 0.5413, 0.6781], ["O", 0.5755, 0.098, 0.9786], ["O", 0.5334, 0.011, 0.4867], ["O", 0.4135, 0.8261, 0.7807], ["O", 0.0009, 0.1793, 0.5351], ["O", 0.1021, 0.0062, 0.4708], ["Y", 0.8702, 0.3197, 0.5324], ["O", 0.1356, 0.8209, 0.8972], ["O", 0.4096, 0.5641, 0.878], ["Y", 0.2515, 0.9723, 0.8862], ["O", 0.7228, 0.1573, 0.7665], ["Y", 0.9323, 0.1523, 0.906], ["Y", 0.8039, 0.8538, 0.6736], ["Y", 0.2766, 0.473, 0.8387], ["Ga", 0.1268, 0.1251, 0.508], ["O", 0.1479, 0.6396, 0.9788], ["O", 0.7672, 0.2434, 0.667], ["Y", 0.7114, 0.0434, 0.8195], ["O", 0.5799, 0.0243, 0.8748], ["O", 0.4323, 0.7885, 0.5308], ["O", 0.2369, 0.6602, 0.6455], ["O", 0.4987, 0.3168, 0.7201], ["Y", 0.937, 0.5449, 0.7138], ["Ga", 0.0824, 0.7244, 0.8496], ["O", 0.7139, 0.4748, 0.622], ["O", 0.2761, 0.1705, 0.7009], ["Ga", 0.865, 0.8998, 0.5511]]}, "definitions": "The barrier for holes is the channel's valence edge less the insulator's, and that for electrons is the insulator's conduction edge less the channel's. By our own rule, the glass's valence edge passes over one filled level for every 20 anions, which in oxides usually puts it 0.2 to 0.7 eV under the highest, and with nitrogen can put it further. Its conduction edge passes over up to as many empty levels that are spread over fewer than ten atoms.", "run_times": ["r²SCAN and HSE06 on the channel's crystal in our DFT code (8 atoms): 44 s on 16 vCPUs (Intel Xeon).", "melt, quench and vibrations of the glass with PET-MAD, 6 runs (100 atoms): 1,458 to 2,044 s each on 4 vCPUs (AMD EPYC).", "r²SCAN relaxation of the glass in our DFT code, 6 runs (100 atoms): 153 to 437 s each on 16 vCPUs (AMD EPYC, Intel Xeon).", "levels of the glass in our DFT code, once with HSE06 and twice with dielectric-dependent PBE0, 6 runs (100 atoms): 248 to 917 s each on 16 vCPUs (AMD EPYC, Intel Xeon).", "melt and quench of the insulator on the channel with PET-MAD, 10 runs (229 atoms): 571 to 1,191 s each on 16 vCPUs (AMD EPYC, Intel Xeon).", "r²SCAN relaxation of the stack in our DFT code, 10 runs (229 atoms): 255 to 550 s each on 16 vCPUs (AMD EPYC, Intel Xeon)."]}